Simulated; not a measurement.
{"formula": "Sr3GaN3", "space_group": "P6_3/m", "property": "relaxed structure and formation energy", "method": {"name": "r²SCAN", "program": "dft", "known_error": "On compounds other than oxides and halides in our tests, it missed measured formation enthalpies by 0.06 eV per atom and volumes by 1.6% on average. Its competing phases and elements may have used one too. Put on one zero, their energies agreed within 0.13 meV per atom in nine of ten, but about one magnetic run in fifty ended in another state."}, "notes": ["A learned potential took the relaxation's first steps, and DFT finished it. No distortion of lower symmetry was looked for, except any that an order of spins or orbitals brings, so the crystal may be unstable against one.", "The hull is built from a list of measured and predicted phases of these elements, in the same method. Most of those were relaxed by a learned potential and then loosely by DFT, which in a few left the potential's cell as it was.", "The formation energy is relative to fcc Sr (ferromagnetic in r²SCAN, unlike the real metal; the moments lower that metal by about 8 meV per Sr atom), α-Ga and N₂ molecules.", "Our list of phases has no other structure of this formula, so none was compared."], "values": {"formation_energy_eV_per_atom": -0.805, "energy_above_hull_meV_per_atom": 0, "cohesive_energy_eV_per_atom": 4.03, "band_gap_eV": 0.89, "gap_is_direct": false, "least_direct_gap_eV": 0.98, "density_g_per_cm3": 4.64, "volume_Å3_per_atom": 19.17, "magnetic_order": "none", "dimensions_of_bonding": 3, "is_polar": false, "nearest_neighbours_Å": {"Ga–N": 1.91, "Sr–N": 2.55}, "neighbours": {"Sr": "5 N (1 at 2.55, 1 at 2.68 and 3 at 2.72 Å)", "Ga": "3 N at 1.91 Å [GaN₃ trigonal plane]", "N": "1 Ga at 1.91 Å and 5 Sr (1 at 2.55, 1 at 2.68 and 3 at 2.72 Å)"}, "shortest_distances_of_other_pairs_Å": {"Sr–Ga": 2.98, "Sr–Sr": 3.67}, "lowest_mixture_of_other_formulas": [{"formula": "Sr6GaN5", "space_group": "P6_3/mcm", "share_of_atoms": 0.571, "formation_energy_eV_per_atom": -0.763, "structure_is_from": "the Materials Project"}, {"formula": "Sr3Ga2N4", "space_group": "Pnna", "share_of_atoms": 0.429, "formation_energy_eV_per_atom": -0.791, "structure_is_from": "the Materials Project"}], "energy_above_that_mixture_meV_per_atom": -30}, "measured": ["Measured at 235 K: a = 7.584 Å and c = 5.410 Å (Park et al., Inorganic Chemistry, 2003; COD 4313275). The relaxed volume is 0.4% smaller. In the measured cell, the relaxed fractional coordinates put every atom within 0.03 Å of its measured place.", "Measured: density 4.616 g/cm³ (hexagonal, 235 K, calculated from X-ray cell).", "Measured: density 4.616 g/cm³ (hexagonal, 235 K, X-ray density).", "Measured: volume 19.25 Å³/atom (235 K, diffraction)."], "structure": {"cell": {"a": 7.57, "c": 5.408}, "sites": [["Sr", "6h", 0.358, 0.0719, 0.25], ["Ga", "2c", "1/3", "2/3", 0.25], ["N", "6h", 0.0956, 0.693, 0.25]], "relaxed_in": "r²SCAN", "before_relaxation": {"source": "a measured one from the Crystallography Open Database", "space_group": "P6_3/m", "cell": {"a": 7.584, "c": 5.41}, "sites": [["Sr", "6h", 0.3568, 0.073, 0.25], ["Ga", "2c", "1/3", "2/3", 0.25], ["N", "6h", 0.0922, 0.6934, 0.25]]}}, "notes_on_the_results": {"notes": ["Through its 5 N, Sr shares edges with 6 Sr and 1 Ga, and corners with 8 Sr (Sr–N–Sr 89 to 168°) and 3 Ga. Through its 3 N, Ga shares edges with 3 Sr, and corners with 9 Sr.", "The relaxed crystal is itself among the listed phases, one from the Materials Project, and the Materials Project or the COD lists a sample in its space group.", "No moments survive from a start with parallel spins.", "The band gap is indirect, from K to Γ. The least direct gap lies at Γ.", "At its size, the gap in r²SCAN is typically 20 to 40% too narrow, by our tests, and can be under half the real one."]}, "run_times": {"relaxation_and_ground_state": ["r²SCAN single point, 2 runs (14 atoms): 6 s (175 k-points) and 9 s (45 k-points, spin-polarised) on 4 vCPUs.", "r²SCAN relaxation (14 atoms, 96 k-points, 5 steps): 8 s on 4 vCPUs (AMD EPYC 9R45).", "r²SCAN single point with band energies (14 atoms, 96 k-points, bands at 83 k-points): 7 s on 16 vCPUs (Intel Xeon).", "r²SCAN single point with band energies (14 atoms, 96 k-points, bands at 18 k-points): 13 s on 4 vCPUs (Intel Xeon Platinum 8488C).", "Together these used 4.3 vCPU-minutes."]}}